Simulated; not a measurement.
{"formula": "Ti2Pd9Sb", "space_group": "P4/mmm", "property": "optical response and colour of a metal", "method": {"name": "r²SCAN", "program": "dft", "known_error": "In our tests on 21 metals, its reflectance near 633 nm missed the measured one by 4 percentage points in the median, but by 19 to 28 in copper, TiN and AuAl₂, and in an earlier test by 38 in VN."}, "notes": ["The spectrum is that of independent particles, without local fields or spin–orbit coupling. The free electrons' damping isn't calculated, but taken as 0.1 eV. The transitions between bands are smeared by 0.1 eV, and their lifetimes, which would smooth peaks and dips, are left out.", "A reflectance is a flat surface's at normal incidence, and the colour is that of its mirror reflection in daylight. They and ε are means over polarisations. The film is free-standing and has that mean ε, and the sunlight is AM1.5G. The sphere is far smaller than the wavelength, and a value for a range is a mean over photon energy. The dip is the lowest clear local minimum from 390 to 750 nm, and its place is only rough.", "The lowest plasmon is taken as the first energy at which ε₁ rises through zero with an ε₂ under 2, or under 5 if that zero is sharp."], "values": {"unscreened_plasma_energy_of_free_electrons_eV": 2.42, "least_unscreened_plasma_energy_over_polarisations_eV": 1.78, "polarisation_of_plasmon_and_onset": "across c", "lowest_plasmon_eV": null, "interband_onset_eV": null, "reflectance_percent": {"450 nm": 61, "550 nm": 65, "633 nm": 65, "650 nm": 64}, "permittivity_at_633_nm": {"ε1": 2.6, "ε2": 44}, "dip_in_reflectance": {"wavelength_nm": 470, "reflectance_percent": 60}, "interband_ε2": {"0.5 eV": 33, "0.75 eV": 54, "1 eV": 47, "1.25 eV": 44, "1.5 eV": 40, "2 eV": 43, "3 eV": 23, "5 eV": 6.5}, "colour_CIELAB": {"L*": 84, "a*": -1, "b*": 3, "C*": 3}, "sunlight_absorbed_by_an_opaque_piece_percent": 37, "daylight_through_a_10_nm_film_percent": 12, "width_of_hyperbolic_range_eV": 0.0, "absorption_of_a_small_sphere_in_water_um2_per_um3": {"400 to 700 nm": 9.4, "700 to 1350 nm": 2.8}, "mean_interband_ε2_from_800_to_2500_nm": 46}, "structure": {"cell": {"a": 3.933, "c": 11.836}, "sites": [["Ti", "2g", 0, 0, 0.3368], ["Pd", "1c", 0.5, 0.5, 0], ["Pd", "2e", 0, 0.5, 0.5], ["Pd", "2h", 0.5, 0.5, 0.3379], ["Pd", "4i", 0, 0.5, 0.1776], ["Sb", "1a", 0, 0, 0]], "relaxed_in": "r²SCAN", "starting_structure": "a calculated one from the Alexandria database"}, "ground_state": {"method": "r²SCAN", "program": "dft", "energy_above_hull_meV_per_atom": 22, "magnetic_order": "none"}, "notes_on_the_results": {"notes": ["The free electrons' plasma energy is 2.42 eV (2.7 across c and 1.8 along c). The plasmon is given for light polarised across c, where the crystal conducts best. That polarisation's ε₁ first rises through zero at 0.31 eV, but with an ε₂ of 40 that is too damped to count as a plasmon. That polarisation has no plasmon up to 24 eV.", "Up to 8 eV, the mean ε₂ of the transitions between bands has a local peak of 56 at 0.7 eV. For light polarised across c, the ε₂ of the transitions between bands is already over 1 at 0.3 eV, the lowest energy that is looked at, so no onset is given.", "The absorption of a small sphere of it in water has no strong, clear peak between 0.5 and 5 eV, but rises to 83 μm² per μm³ by 5 eV. The sphere's plasmon needs ε₁ near −3.5 and a small ε₂."]}, "run_times": {"this_property": ["r²SCAN single point with independent-particle optics (12 atoms, 324 k-points, 162-point k-mesh for the optics, 213 bands, k·p interpolation between the k-points): 3.9 min on 4 vCPUs (AMD EPYC)."]}}